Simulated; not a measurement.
{"formula": "Hf4GeN2", "space_group": "Cmcm", "property": "electric field gradients and quadrupole couplings", "method": {"name": "r²SCAN", "program": "dft", "known_error": "In our tests on 74 crystals, 83 quadrupole couplings of various elements lay typically 10% from the measured ones, and within 25% four times in five, though small ones can be far off."}, "notes": ["The gradients are for atoms at rest. Vzz is the tensor's principal value of largest size. A coupling is the size of eQVzz/h, for the isotope's tabulated quadrupole moment Q (Stone, IAEA, INDC(NDS)-0833, 2021). A site's number counts its element's sites in the structure's order.", "Spin–orbit coupling is left out, which can move the gradients at and beside Hf. In our tests it moved some heavy elements' by next to nothing, and Bi's in Bi₂Se₃ by over half."], "caution": "Some of these results are doubtful; see the notes after them.", "values": {"sites": {"Hf1": {"Vzz_1e21_V_per_m2": 12.6, "asymmetry": 0.03, "isotope": "177Hf", "quadrupole_coupling_size_MHz": 1027, "highest_NQR_line_MHz": 220}, "Hf2": {"Vzz_1e21_V_per_m2": 19.7, "asymmetry": 0.38, "isotope": "177Hf", "quadrupole_coupling_size_MHz": 1603, "highest_NQR_line_MHz": 339}, "Hf3": {"Vzz_1e21_V_per_m2": -17.4, "asymmetry": 0.27, "isotope": "177Hf", "quadrupole_coupling_size_MHz": 1421, "highest_NQR_line_MHz": 302}, "Ge": {"Vzz_1e21_V_per_m2": -6.48, "asymmetry": 0.67, "isotope": "73Ge", "quadrupole_coupling_size_MHz": 30.7, "highest_NQR_line_MHz": 4.93}, "N": {"Vzz_1e21_V_per_m2": -1.72, "asymmetry": 0.8, "Vzz_axis": "towards a neighbouring Hf", "isotope": "14N", "quadrupole_coupling_size_MHz": 0.85, "highest_NQR_line_MHz": 0.808}}}, "structure": {"cell": {"a": 3.399, "b": 10.841, "c": 11.316}, "sites": [["Hf", "4a", 0, 0, 0], ["Hf", "4c", 0, 0.4216, 0.25], ["Hf", "8f", 0, 0.267, 0.6079], ["Ge", "4c", 0, 0.1069, 0.25], ["N", "8f", 0, 0.3656, 0.0627]], "relaxed_in": "r²SCAN", "starting_structure": "a guess, made by putting other elements into a known structure and scaling its cell"}, "ground_state": {"method": "r²SCAN", "program": "dft", "energy_above_hull_meV_per_atom": 90, "magnetic_order": "none"}, "notes_on_the_results": {"notes": ["By Löwdin's projections, N's p orbital along the axis of Vzz holds 1.43 electrons, and the two across it 1.38 each on average. These counts move charge from anions to cations, so they compare only between sites with like neighbours, and to about 0.03 electron. In our tests an imbalance of under 0.2 electron followed the gradient poorly.", "At Hf1, Hf2, Hf3 and Ge, a coarser mesh of k-points may change the gradient by up to a quarter, or by 0.04 × 10²¹ V/m² where it is small.", "Where the asymmetry is near 1, Vzz's sign and axis say little."]}, "run_times": {"this_property": ["r²SCAN single point with electric field gradients, 2 runs (14 atoms): 12 s (450 k-points) and 28 s (882 k-points) on 16 vCPUs (AMD EPYC).", "r²SCAN single point (14 atoms, 450 k-points): 23 s on 16 vCPUs (AMD EPYC).", "Together these used 17 vCPU-minutes."]}}